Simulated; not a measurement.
{"reaction": "MgMeCl → MgCl + Me", "what": "Loss of Me from chloro(methyl)magnesium as a radical, in the gas", "ligands": {"Me": "methyl"}, "about": "Each species is calculated as one uncharged molecule in vacuum, in its lowest form found, whatever its form in a real solid, liquid or vapour. Molecules are chosen to fill series, and some have never been made.", "series": ["Loss of Me from MMeCl as a radical, in the gas", "Loss of X from MgClX as a radical, in the gas", "Loss of Me from MgMeZ as a radical, in the gas"], "method": {"program": "The DFT code, in Gaussian basis sets, with all electrons and scalar relativity (X2C).", "structures": "Shapes, conformers and spins were searched with the learned potential OrbMol-v2. The lowest few of each spin were then relaxed in PBE0-D3(BJ), which also gave the harmonic vibrations. That used x2c-TZVPPall on C and H, and the energies' basis on other atoms.", "energies": "Single points on those structures, each with a search for lower electronic states, in x2c-TZVPPall (quadruple zeta from K on) with added diffuse functions, and with no counterpoise correction. Open shells are unrestricted, and so is a singlet where that lowers it. Each species has the spin that is lowest in ωB97M-V, which is the main method. ωB97M(2) is a double hybrid.", "CCSD(T)": "On restricted Hartree–Fock orbitals, in x2c-TZVPPall, plus MP2's change on going to x2c-QZVPPall with added diffuse functions. Hf to Hg instead have cc-pwCVTZ-PP and cc-pwCVQZ-PP, with core potentials. The valence is correlated, with any shells just under it, and the rest is frozen. It isn't extrapolated to a complete basis.", "thermal_terms": "An ideal gas at 1 bar, of rigid rotors with PBE0-D3(BJ)'s unscaled harmonic vibrations. The entropy of modes under about 100 cm⁻¹ is damped by Grimme's formula. Only one conformer counts, so entropies and free energies of floppy molecules are rough. All the methods share these terms, and the spin–orbit shift.", "charges_and_bond_orders": "Intrinsic charges and spin populations come from the DFT code's own form of intrinsic atomic orbitals, and bond orders are Wiberg–Mayer indices in similar orbitals.", "spin_orbit_coupling": "Only degenerate radicals' first-order lowering is counted, from their PBE0 orbitals, or for a free atom from the DFT code's built-in PBE atom."}, "check_against_measurements": "This reaction counts as unchecked, as the check had too few cases like it. On 36 measured main-group bond enthalpies (nearly all to H, halogens or alkyls, and none of them to Ga or In), ωB97M-V is off by a mean of 10 kJ/mol (3.1%), and passes the marks that were set beforehand.", "check_of_the_search": "Of 139 random reactions that were searched again, with 2.5 times the effort and other random starts, 0 of 263 species and 2 of 32 saddles came out over 4 kJ/mol lower. The largest fall in a barrier was 41 kJ/mol (13%). The reaction enthalpies moved by a mean of 0.1 kJ/mol (0.04%). That leaves out 1 whose repeat hadn't ended.", "products_less_reactants": {"enthalpy_at_298_K_kJ_per_mol": {"ωB97M-V": 278.4, "PBE0-D3(BJ)": 254.8, "r²SCAN-D4": 242.9, "ωB97M(2)": 262.5, "CCSD(T)": 267.6}, "agreement": "The 5 values agree on its sign. They span 35 kJ/mol, or 13% of ωB97M-V's.", "its_parts_kJ_per_mol": {"ωB97M-V electronic energy": 287.4, "spin–orbit shift": 0.0, "PBE0-D3(BJ) zero-point energy": -13.0, "heating to 298 K": 3.9}, "PBE0-D3(BJ)_entropy_at_298_K_J_per_mol_K": 140, "ωB97M-V_Gibbs_energy_at_1_bar_kJ_per_mol": {"298 K": 236, "500 K": 207, "700 K": 178}, "D3(BJ)_dispersion's_part_of_PBE0's_value_kJ_per_mol": 2.6}, "the_broken_bond_in_PBE0-D3(BJ)": {"ligand": "Me", "distances_Å": {"Mg–C": 2.066}, "bond_order": 0.57, "relaxed_force_constant_N_per_m": 169, "ligand's_intrinsic_charge_e": -0.65, "ligand's_Bader_charge_e": -0.74, "electronic_energy_to_part_the_unrelaxed_fragments_kJ_per_mol": 301, "their_relaxation_afterwards_kJ_per_mol": {"the rest": 0, "the ligand": -38}}, "ceilings_on_the_rate": {"method": "A rough ceiling, as no path was searched: the equilibrium constant, times the rate at which the two products would rejoin if every collision of hard spheres 5 Å across did so, and at most kT/h. A barrier to rejoining, a change of spin or the need to line up makes the real rate lower, perhaps by powers of ten. It's the forward rate alone, in the high-pressure limit, so a small molecule at a reactor's pressure can be far slower, and a surface far faster. The rates aren't checked against measurements, and an error of 10 kJ/mol changes one 8-fold at 300 °C. The methods share their entropies, whose error can be tenfold too, and isn't in the spread.", "200 °C": {"log10_of_the_rate_per_s": {"ωB97M-V": -13.3, "PBE0-D3(BJ)": -10.7, "r²SCAN-D4": -9.3, "ωB97M(2)": -11.5, "CCSD(T)": -12.1}, "spread_across_methods_in_powers_of_ten": 3.9, "in_ωB97M-V": {"set_by": "the products' parting", "ΔH_kJ_per_mol": 278, "log10_of_the_prefactor_of_exp(−ΔH/RT)_per_s": 17.5}}, "300 °C": {"log10_of_the_rate_per_s": {"ωB97M-V": -7.9, "PBE0-D3(BJ)": -5.8, "r²SCAN-D4": -4.7, "ωB97M(2)": -6.5, "CCSD(T)": -6.9}, "spread_across_methods_in_powers_of_ten": 3.2, "in_ωB97M-V": {"set_by": "the products' parting", "ΔH_kJ_per_mol": 278, "log10_of_the_prefactor_of_exp(−ΔH/RT)_per_s": 17.4}}, "400 °C": {"log10_of_the_rate_per_s": {"ωB97M-V": -4.2, "PBE0-D3(BJ)": -2.3, "r²SCAN-D4": -1.4, "ωB97M(2)": -2.9, "CCSD(T)": -3.3}, "spread_across_methods_in_powers_of_ten": 2.8, "in_ωB97M-V": {"set_by": "the products' parting", "ΔH_kJ_per_mol": 277, "log10_of_the_prefactor_of_exp(−ΔH/RT)_per_s": 17.4}}}, "species": [{"species": "MgMeCl", "name": "chloro(methyl)magnesium", "formula": "CH3ClMg", "spin": "singlet", "starts_relaxed": {"by the learned potential": 24, "by DFT, until clearly higher": 3}, "in_PBE0-D3(BJ)": {"bonds_to_the_centre": [{"ligand": "Me", "count": 1, "distances_Å": {"Mg–C": 2.066}, "bond_order": 0.57, "relaxed_force_constant_N_per_m": 169, "ligand's_intrinsic_charge_e": -0.65}, {"ligand": "Cl", "count": 1, "distances_Å": {"Mg–Cl": 2.193}, "bond_order": 0.33, "relaxed_force_constant_N_per_m": 191, "ligand's_intrinsic_charge_e": -0.82}], "angles_degrees": {"C–Mg–Cl": [180]}, "centre's_charge_e": {"intrinsic": 1.47, "Bader": 1.61}, "dipole_moment_D": 2.19, "highest_filled_level_eV": -7.6, "orbital_gap_eV": 6.44, "zero_point_energy_kJ_per_mol": 93.9, "entropy_at_298_K_J_per_mol_K": 288, "strongest_harmonic_infrared_bands_[cm⁻¹,km/mol]": [[108, 66], [582, 153], [631, 95], [3036, 18], [3121, 21]], "atoms_Å": "Mg 0.000 0.000 0.000; C -0.502 1.132 -1.654; H -1.555 1.423 -1.632; H -0.332 0.580 -2.582; H 0.092 2.048 -1.703; Cl 0.533 -1.200 1.756"}}, {"species": "MgCl", "name": "magnesium monochloride", "formula": "ClMg", "spin": "doublet", "⟨S²⟩_in_ωB97M-V": 0.751, "starts_relaxed": {"by the learned potential": 8, "by DFT, until clearly higher": 1}, "in_PBE0-D3(BJ)": {"bonds_to_the_centre": [{"ligand": "Cl", "count": 1, "distances_Å": {"Mg–Cl": 2.211}, "bond_order": 0.33, "relaxed_force_constant_N_per_m": 173, "ligand's_intrinsic_charge_e": -0.87}], "centre's_charge_e": {"intrinsic": 0.87, "Bader": 0.87}, "centre's_intrinsic_spin_population": 0.88, "dipole_moment_D": 3.41, "highest_filled_level_eV": -5.79, "orbital_gap_eV": 2.95, "zero_point_energy_kJ_per_mol": 2.7, "entropy_at_298_K_J_per_mol_K": 234, "strongest_harmonic_infrared_bands_[cm⁻¹,km/mol]": [[452, 73]], "atoms_Å": "Mg 0.000 0.000 0.000; Cl 0.024 0.766 2.074"}}, {"species": "Me", "name": "methyl radical", "formula": "CH3", "smiles": "[CH3]", "spin": "doublet", "⟨S²⟩_in_ωB97M-V": 0.753}], "run_times": ["search over shapes, conformers and spins, with the learned potential OrbMol-v2, 3 runs (2 to 6 atoms): 14 to 20 s each on 4 vCPUs (AMD EPYC).", "PBE0-D3(BJ) relaxations and vibrations, in the DFT code, 3 runs (2 to 6 atoms): 14 to 45 s each on 4 vCPUs (AMD EPYC, Intel Xeon).", "single points in four functionals, with PBE0's charges and bond orders, in the DFT code, 3 runs (2 to 6 atoms): 14 to 44 s each on 4 vCPUs (AMD EPYC).", "CCSD(T) in a triple-zeta basis, and MP2 in a quadruple-zeta one, in the DFT code (6 atoms): 15 s on 8 vCPUs (AMD EPYC).", "CCSD(T) in a triple-zeta basis, and MP2 in a quadruple-zeta one, in the DFT code, 2 runs (2 to 4 atoms): 4 to 9 s each on 4 vCPUs (AMD EPYC).", "PBE0-D3(BJ) single points of the two unrelaxed fragments, in the DFT code (2 atoms): 8 s on 4 vCPUs (AMD EPYC)."]}